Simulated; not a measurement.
{"formula": "La6CoIn", "space_group": "C2/m", "property": "plasma frequency and Fermi velocity", "method": {"name": "r²SCAN", "program": "The DFT code and BoltzTraP2 26.3.1", "known_error": "In our tests on 28 metals, its plasma frequencies missed the measured ones by 13% in the median and were mostly too high, most of all in the magnets Fe and FeSn, at 1.7 and 2.6 times the measured."}, "notes": ["BoltzTraP2 interpolated the bands from 14672 irreducible k-points. The sums over the Fermi surface are at 300 K, without spin–orbit coupling. The plasma frequency is Drude's, unscreened. All electrons are taken to have one mean free path λ, which isn't calculated. Correlations that make electrons heavier are left out.", "The remaining notes are on the crystal's structure and ground state.", "r²SCAN puts the magnetic metals Cr, Fe and Co too low in energy beside many of their compounds, so one that has been made can seem unstable, most of all where that element is among its competing phases."], "values": {"plasma_frequency_eV": 2.33, "rms_fermi_velocity_1e5_m_per_s": 2.69, "resistivity_times_mean_free_path_1e-16_ohm_m2": 26.3, "lowest_plasma_frequency_eV": 2.2, "highest_plasma_frequency_eV": 2.51, "resistivity_times_mean_free_path_along_best_axis_1e-16_ohm_m2": 22.9, "resistivity_times_mean_free_path_along_worst_axis_1e-16_ohm_m2": 30.4}, "structure": {"cell": {"a": 8.126, "b": 10.329, "c": 6.498, "beta": 104.28}, "sites": [["La", "4i", 0.2781, 0, 0.8971], ["La", "8j", 0.1122, 0.1961, 0.2887], ["Co", "2a", 0, 0, 0], ["In", "2d", 0, 0.5, 0.5]], "relaxed_in": "r²SCAN", "starting_structure": "a calculated one from the Alexandria database"}, "ground_state": {"method": "r²SCAN", "program": "dft", "energy_above_hull_meV_per_atom": 85, "magnetic_order": "none"}, "notes_on_the_results": {"notes": ["The plasma frequency is 2.51 eV at 3° from [10−1], 2.26 along b and 2.20 at 10° from [101], with a root mean square of 2.33. On their own k-mesh, these sums have 0.95 states per eV and atom at the Fermi level.", "The resistivity times λ is 22.9 × 10⁻¹⁶ Ω m² at 2° from [10−1], 26.8 along b and 30.4 at 11° from [101], with a harmonic mean of 26.3."]}, "run_times": {"this_property": ["r²SCAN single point with band energies, 19 runs (8 atoms, 160 k-points): from 13 s (bands at 320 k-points) to 2.4 min (bands at 2,096 k-points) on 16 vCPUs, summing to 18 min.", "BoltzTraP2, band interpolation and Boltzmann transport, 4 runs (8 atoms, 7 bands): from 3 s (88 irreducible k-points) to 13 s (1,789 irreducible k-points) on 4 vCPUs (Intel Xeon), summing to 23 s.", "BoltzTraP2, band interpolation and Boltzmann transport, 2 runs (8 atoms, 7 bands): 2.7 min (5,279 irreducible k-points) and 13 min (14,672 irreducible k-points) on 32 vCPUs.", "Together these used 13 vCPU-hours."]}}